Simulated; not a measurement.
{"material": "PdAsS", "space_group": "P2_13 (198)", "method": "Plane-wave PAW DFT in our DFT code, on a perfect, fully ordered crystal, which may really be disordered, or stable only at another pressure or temperature. The main method, r²SCAN, relaxed it at 0 K within its space group, and searched its primitive cell for a lower electronic or magnetic state. Its Fermi surface is in r²SCAN, PBEsol, LAK (the meta-GGA of Lebeda, Aschebrock and Kümmel), HSE06 and r²SCAN with spin–orbit coupling, all from that structure and any moments, with no further search. Spin–orbit coupling is left out unless it's named. The interpolated bands were cut into sheets at a row of energies, for a thermal mean at 295 K, and Chambers's formula was summed over the electrons' semiclassical orbits on them, without magnetic breakdown. Except in any section on phonons, the scattering isn't calculated. Every state is assumed to have either the same mean free path λ or the same relaxation time, whose size then cancels from the weak-field Hall coefficient. In r²SCAN with spin–orbit coupling the sheets are the program's coarser ones, since the run with the usual ones failed. The Hall tensors for assumed scattering in r²SCAN with spin–orbit coupling, at 295 K, and any bands' parts of them, come instead from further runs, in which our own code summed the weak-field limit of Chambers's formula over the sheets' triangles, with no orbits. Those sheets were cut at the usual accuracy.", "definitions": "The Hall tensor R is that of E = (R B) × J, and is negative for electrons. Its mean is a third of its trace. The Hall density is 1/|eR|, from that mean, and counts the carriers only for a single round pocket. ρλ is the resistivity times an equal path, and its mean is that of the mean conductivity. The Hall mobility is the size of the mean R over the mean resistivity, so in an anisotropic metal it mixes directions. It's left out where the anisotropy is extreme, or puts it above the mobility for every choice of axes. The ballistic conductance is per area of the named plane. x lies along a, y in the plane of a and b, and z at right angles to both.", "tests": "Our tests, as shares of a Hall tensor's largest component (or of 0.5e-10 m³/C, if that is more), for assumed scattering: in the main method, finer meshes and sheets moved about 4,000 metals' tensors at 0 K by a median 0.3%, about one in 100 by over 10%, and the worst by 56%. Our own sum over the triangles stands in for the orbits where the usual sheets failed, where ρλ differs over tenfold between directions, or where the tensors at 0 and 295 K lie very far apart. In PBEsol, VASP with BoltzTraP2 repeated 131 cells of up to 8 atoms within a median 2.5% for equal paths and 5% for equal times, though a tenth were over about 20% off, and the worst 73%. The finer settings moved the mean transverse magnetoresistance at 100 T nm by a median 0.3% of itself and up to 20%, where it's over 0.001%. HSE06's k-mesh is twice as coarse as the others', and neither it nor the phonons' meshes were tested.", "lab_check": "Our Hall coefficients missed their lab check, which was fixed beforehand for equal paths. In 15 nonmagnetic compounds at room temperature, two of them silicides and none an aluminide, the main method's differed from the measured ones by a median 59%, with one sign wrong, and 5 of 14 elements' signs were wrong too. For equal times the compounds' differed by 57%, with no sign wrong. With the phonons' own scattering they differed by 39%, with no sign wrong, in the 14 that gave a value. Most of the measurements are of films or were read off figures, and three doubtful ones were left out. Other studies of three of our worst misses, which we looked for only afterwards, differ from those used by up to tenfold and lie nearer to ours, so these figures may overstate our errors up to twofold.", "doubts": ["Some of these results are doubtful; see the notes after them."], "with_the_phonons'_scattering": "Its phonons weren't calculated, so its stability is unchecked too.", "Hall_coefficient_at_295_K_for_assumed_scattering_1e-10_m3_C": {"r²SCAN": {"equal_mean_free_paths": 5.04, "equal_relaxation_times": -4.28}, "PBEsol": {"equal_mean_free_paths": 4.59, "equal_relaxation_times": -3.42}, "LAK": {"equal_mean_free_paths": 6.28, "equal_relaxation_times": -4.76}, "HSE06": {"equal_mean_free_paths": 6.14, "equal_relaxation_times": -4.57}, "r²SCAN with spin–orbit coupling": {"equal_mean_free_paths": 4.99, "equal_relaxation_times": -4.53}}, "its_mean_for_equal_paths": {"sign": "All 5 methods with a value have it positive, though they share that assumption.", "range_across_methods_1e-10_m3_C": 1.69, "as_percent_of_their_mean_size": 31.0, "equal_times_give_the_opposite_sign_in": ["r²SCAN", "PBEsol", "LAK", "HSE06", "r²SCAN with spin–orbit coupling"]}, "by_band_in_r²SCAN_for_equal_paths": {"about": "The bands near the Fermi level, upwards in energy, but for those with next to no part. Two that a screw axis sticks together on a face of the zone count as one.", "bands": [{"percent_of_the_conductivity": 67.4, "part_of_the_mean_Hall_coefficient_1e-10_m3_C": 9.74}, {"percent_of_the_conductivity": 32.6, "part_of_the_mean_Hall_coefficient_1e-10_m3_C": -4.71}]}, "magnetoresistance": {"about": "The rise of the resistivity in a field, in % and to no finer than 0.001, for equal paths. It depends only on the field times the path. A mean is over fields and currents along x, y and z. These values have no lab check.", "transverse_mean": {"r²SCAN": {"100 T nm": 2.2, "1000 T nm": 59.0}, "PBEsol": {"100 T nm": 2.1, "1000 T nm": 57.0}, "LAK": {"100 T nm": 2.2, "1000 T nm": 63.0}, "HSE06": {"100 T nm": 2.2, "1000 T nm": 63.0}, "r²SCAN with spin–orbit coupling": {"100 T nm": 2.3, "1000 T nm": 63.0}}, "longitudinal_mean": {"r²SCAN": {"100 T nm": 0.73, "1000 T nm": 14.0}, "PBEsol": {"100 T nm": 0.7, "1000 T nm": 14.0}, "LAK": {"100 T nm": 0.69, "1000 T nm": 14.0}, "HSE06": {"100 T nm": 0.77, "1000 T nm": 16.0}, "r²SCAN with spin–orbit coupling": {"100 T nm": 0.7, "1000 T nm": 12.0}}}, "Fermi_surface": {"r²SCAN": {"rho_lambda_1e-16_ohm_m2": 21.4, "mean_speed_1e5_m_s": 3.71, "ballistic_conductance_1e15_S_m2": {"(001)": 0.331, "(110)": 0.346, "(111)": 0.363}}, "PBEsol": {"rho_lambda_1e-16_ohm_m2": 20.0, "mean_speed_1e5_m_s": 3.73, "ballistic_conductance_1e15_S_m2": {"(001)": 0.356, "(110)": 0.37, "(111)": 0.389}}, "LAK": {"rho_lambda_1e-16_ohm_m2": 24.5, "mean_speed_1e5_m_s": 3.64, "ballistic_conductance_1e15_S_m2": {"(001)": 0.29, "(110)": 0.303, "(111)": 0.315}}, "HSE06": {"rho_lambda_1e-16_ohm_m2": 23.7, "mean_speed_1e5_m_s": 4.23, "ballistic_conductance_1e15_S_m2": {"(001)": 0.303, "(110)": 0.313, "(111)": 0.325}}, "r²SCAN with spin–orbit coupling": {"rho_lambda_1e-16_ohm_m2": 21.7, "mean_speed_1e5_m_s": 3.67, "ballistic_conductance_1e15_S_m2": {"(001)": 0.326, "(110)": 0.342, "(111)": 0.359}}}, "at_0_K": {"Hall_coefficient_1e-10_m3_C": {"r²SCAN": {"equal_mean_free_paths": 8.39, "equal_relaxation_times": -2.62}}, "largest_change_of_a_component_with_finer_meshes_and_sheets_in_r²SCAN": {"equal_mean_free_paths": {"1e-10_m3_C": 0.024, "percent_of_the_largest_component": 0.3}, "equal_relaxation_times": {"1e-10_m3_C": 0.014, "percent_of_the_largest_component": 0.5}}}, "copper_calculated_likewise": {"Hall_coefficient_at_295_K_1e-10_m3_C": {"with_the_phonons'_scattering": {"r²SCAN": -0.399, "PBEsol": -0.389, "RPBE": -0.477}, "equal_mean_free_paths": {"r²SCAN": -0.357, "PBEsol": -0.358, "LAK": -0.35, "HSE06": -0.375}, "equal_relaxation_times": {"r²SCAN": -0.452, "PBEsol": -0.453, "LAK": -0.444, "HSE06": -0.472}}, "transverse_magnetoresistance_at_100_T_nm_percent": {"r²SCAN": 0.027, "PBEsol": 0.027, "LAK": 0.027, "HSE06": 0.028}}, "structure_in_r²SCAN": {"conventional_cell": {"lengths_A": [5.9916, 5.9916, 5.9916], "angles_deg": [90.0, 90.0, 90.0]}, "primitive_vectors_A": [[5.9916, 0.0, 0.0], [0.0, 5.9916, 0.0], [0.0, 0.0, 5.9916]], "fractional_sites": [["Pd", 0.249, 0.249, 0.249], ["Pd", 0.251, 0.751, 0.749], ["Pd", 0.751, 0.749, 0.251], ["Pd", 0.749, 0.251, 0.751], ["As", 0.6382, 0.6382, 0.6382], ["As", 0.8618, 0.3618, 0.1382], ["As", 0.3618, 0.1382, 0.8618], ["As", 0.1382, 0.8618, 0.3618], ["S", 0.8565, 0.8565, 0.8565], ["S", 0.6435, 0.1435, 0.3565], ["S", 0.1435, 0.3565, 0.6435], ["S", 0.3565, 0.6435, 0.1435]]}, "notes_on_the_results": {"doubts": ["In HSE06 the program warned of a possible lower state, with a gap or unpaired spins, though true metals can get that warning too. None was searched for.", "The mean Hall coefficient's sign depends on the scattering: r²SCAN's for equal paths is the opposite of that for equal times, and so may be wrong."]}, "run_times": ["r²SCAN relaxation of the crystal, with a search for lower electronic states, in our DFT code (12 atoms): 453 s on 32 vCPUs (Intel Xeon).", "r²SCAN Fermi sheets at 295 K, with their orbits in a magnetic field, in our DFT code (12 atoms): 415 s on 16 vCPUs (Intel Xeon).", "r²SCAN Fermi sheets at 0 K, with their orbits in a magnetic field, in our DFT code, 2 runs (12 atoms): 31 to 108 s each on 16 vCPUs (Intel Xeon).", "PBEsol Fermi sheets at 295 K, with their orbits in a magnetic field, in our DFT code (12 atoms): 124 s on 16 vCPUs (Intel Xeon).", "LAK Fermi sheets at 295 K, with their orbits in a magnetic field, in our DFT code (12 atoms): 228 s on 16 vCPUs (Intel Xeon).", "HSE06 Fermi sheets at 295 K, with their orbits in a magnetic field, in our DFT code (12 atoms): 127 s on 16 vCPUs (AMD EPYC).", "r²SCAN with spin–orbit coupling Fermi sheets at 295 K, with their orbits in a magnetic field, in our DFT code, in which at least one calculation stopped for want of memory: 117 s on 16 vCPUs (AMD EPYC).", "r²SCAN with spin–orbit coupling Fermi sheets at 295 K, with their orbits in a magnetic field, in our DFT code (12 atoms): 155 s on 16 vCPUs (AMD EPYC).", "r²SCAN with spin–orbit coupling Fermi sheets at 295 K, for the sum over their triangles, in our DFT code (12 atoms): 799 s on 16 vCPUs (Intel Xeon)."]}